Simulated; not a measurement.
{"formula": "BaAc2H8", "space_group": "Immm", "property": "spin–orbit splittings at the band edges", "method": {"name": "r²SCAN with spin–orbit coupling", "program": "dft", "known_error": "In our tests on 11 semiconductors with no atom heavier than tellurium, r²SCAN's split-off energies were typically 5% under the measured ones (in Carrier and Wei, arXiv:cond-mat/0403409), while its gaps are usually too narrow, and its spin splittings have had only one test against measurement (Sakano et al., arXiv:1205.3005)."}, "notes": ["The bands, and so the gap, were made self-consistent with spin–orbit coupling, with no atom moved.", "The crystal has an inversion, which with time reversal keeps every level twofold, so no band's spins are split.", "Coordinates of k are in the reciprocal axes of the conventional cell.", "The remaining notes are on the crystal's structure and ground state.", "The gap in r²SCAN is typically 20 to 30% too narrow, by our tests."], "structure": {"cell": {"a": 4.181, "b": 6.014, "c": 12.553}, "sites": [["Ba", "2a", 0, 0, 0], ["Ac", "4i", 0, 0, 0.3206], ["H", "4h", 0, 0.2055, 0.5], ["H", "4j", 0.5, 0, 0.1764], ["H", "8l", 0, 0.2751, 0.1614]], "relaxed_in": "r²SCAN", "starting_structure": "a calculated one from the Alexandria database"}, "values": {"r²SCAN_gap_without_the_coupling_eV": 2.11, "r²SCAN_gap_with_the_coupling_eV": 2.11, "valence_top_at": "near k = (0, 0.18, 0.99)", "conduction_bottom_at": "near k = (0.43, 0, 1)", "valence_spin_splitting_meV": 0, "valence_spin_splitting_coefficient_α_eV_Å": 0, "conduction_spin_splitting_meV": 0, "conduction_spin_splitting_coefficient_α_eV_Å": 0}, "ground_state": {"method": "r²SCAN", "program": "dft", "energy_above_hull_meV_per_atom": 0, "magnetic_order": "none"}, "notes_on_the_results": {"notes": ["Without the coupling, neither edge is a threefold level that lies clear of the other bands, so no split-off energy is given."]}, "run_times": {"this_property": ["r²SCAN+SOC single point with band energies (11 atoms, 64 k-points, with a search for the band edges over many further k-points): 48 s on 16 vCPUs (AMD EPYC)."]}}